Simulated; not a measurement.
{"formula": "Y2H2BrCl3", "space_group": "P3m1", "property": "spin–orbit splittings at the band edges", "method": {"name": "r²SCAN with spin–orbit coupling", "program": "dft", "known_error": "In our tests on 11 semiconductors with no atom heavier than tellurium, r²SCAN's split-off energies were typically 5% under the measured ones (in Carrier and Wei, arXiv:cond-mat/0403409), while its gaps are usually too narrow, and its spin splittings have had only one test against measurement (Sakano et al., arXiv:1205.3005)."}, "notes": ["The bands, and so the gap, were made self-consistent with spin–orbit coupling, with no atom moved.", "Coordinates of k are in the reciprocal axes of the conventional cell.", "The remaining notes are on the crystal's structure and ground state.", "The gap of a halide in r²SCAN+rVV10 is typically 25 to 35% too narrow, by our tests."], "values": {"r²SCAN_gap_without_the_coupling_eV": 4.48, "r²SCAN_gap_with_the_coupling_eV": 4.41, "valence_top_at": "near k = (0.06, 0.03, 0)", "conduction_bottom_at": "Γ", "valence_spin_splitting_meV": 84, "conduction_spin_splitting_meV": 0, "conduction_spin_splitting_coefficient_α_eV_Å": "under 0.05"}, "structure": {"cell": {"a": 3.751, "c": 13.212}, "sites": [["Y", "1a", 0, 0, 0], ["Y", "1a", 0, 0, 0.4877], ["H", "1b", "1/3", "2/3", 0.4878], ["H", "1c", "2/3", "1/3", 0.9984], ["Br", "1b", "1/3", "2/3", 0.8534], ["Cl", "1b", "1/3", "2/3", 0.1314], ["Cl", "1c", "2/3", "1/3", 0.3557], ["Cl", "1c", "2/3", "1/3", 0.6198]], "relaxed_in": "r²SCAN+rVV10", "starting_structure": "a calculated one from the Open Quantum Materials Database"}, "ground_state": {"method": "r²SCAN+rVV10", "program": "dft", "energy_above_hull_meV_per_atom": 1, "magnetic_order": "none"}, "notes_on_the_results": {"notes": ["Without the coupling, neither edge is a threefold level that lies clear of the other bands, so no split-off energy is given.", "Spins at the valence edge: the band's two branches lie 84 meV apart. The edge lies 0.142 Å⁻¹ from Γ, where time reversal makes them meet, and 45 meV higher than the band there. The mean of the two branches is higher at the edge too, and without the coupling the edge already lies 0.08 Å⁻¹ from Γ. So it has been moved by something besides the splitting, and no linear coefficient describes it. Close to Γ the band's branches part by 2αk, with α of 0.39 eV Å across [0 0 1] and next to nothing along it, which doesn't count as the edge's.", "Spins at the conduction edge: the band's two branches lie within 1 meV of each other. Near Γ they have no splitting that is linear in k, or one with a coefficient under 0.05 eV Å."]}, "run_times": {"this_property": ["r²SCAN single point, 2 runs (8 atoms): 5 s (72 k-points) and 12 s (300 k-points) on 4 vCPUs (Intel Xeon).", "r²SCAN single point with band energies, 3 runs (8 atoms, 72 k-points): from 5 s to 11 s (both of those: bands at 15 k-points) on 4 vCPUs (Intel Xeon), summing to 26 s.", "r²SCAN+SOC single point with band energies (8 atoms, 72 k-points, with a search for the band edges over many further k-points): 14 s on 16 vCPUs (AMD EPYC).", "Together these used 6.6 vCPU-minutes."]}}